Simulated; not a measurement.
{"formula": "YFe", "space_group": "P6_3/mmc", "property": "plasma frequency and Fermi velocity", "method": {"name": "r²SCAN+rVV10", "program": "The DFT code and BoltzTraP2 26.3.1", "known_error": "In our tests on 28 metals, its plasma frequencies missed the measured ones by 13% in the median and were mostly too high, most of all in the magnets Fe and FeSn, at 1.7 and 2.6 times the measured."}, "notes": ["BoltzTraP2 interpolated the bands from 244 irreducible k-points. The sums over the Fermi surface are at 300 K, without spin–orbit coupling. The plasma frequency is Drude's, unscreened. All electrons are taken to have one mean free path λ, which isn't calculated. Correlations that make electrons heavier are left out.", "These are the figures of the magnetic order that is given, and can change much with that order.", "The remaining notes are on the crystal's structure and ground state.", "r²SCAN puts the magnetic metals Cr, Fe and Co too low in energy beside many of their compounds, so one that has been made can seem unstable, most of all where that element is among its competing phases.", "r²SCAN+rVV10 can give a metal moments that are too large, or that the real one lacks, and can choose the wrong order."], "caution": "The crystal's structure or ground state is in some doubt; see the notes after the results.", "values": {"plasma_frequency_eV": 2.04, "rms_fermi_velocity_1e5_m_per_s": 2.12, "resistivity_times_mean_free_path_1e-16_ohm_m2": 28.6, "lowest_plasma_frequency_eV": 1.12, "highest_plasma_frequency_eV": 2.37, "resistivity_times_mean_free_path_along_best_axis_1e-16_ohm_m2": 21.3, "resistivity_times_mean_free_path_along_worst_axis_1e-16_ohm_m2": 91.0}, "structure": {"cell": {"a": 3.85, "c": 14.294}, "sites": [["Y", "4f", "1/3", "2/3", 0.6142], ["Fe", "2b", 0, 0, 0.25], ["Fe", "2c", "1/3", "2/3", 0.25]], "relaxed_in": "r²SCAN+rVV10", "starting_structure": "a calculated one from the Alexandria database"}, "ground_state": {"method": "r²SCAN+rVV10", "program": "dft", "energy_above_hull_meV_per_atom": 161, "magnetic_order": "antiferromagnetic"}, "notes_on_the_results": {"notes": ["The plasma frequency is 2.37 eV in the ab plane and 1.12 along c, with a root mean square of 2.04. On their own k-mesh, these sums have 0.82 states per eV and atom at the Fermi level.", "The resistivity times λ is 21.3 × 10⁻¹⁶ Ω m² in the ab plane and 91.0 along c, with a harmonic mean of 28.6.", "The remaining notes are on the crystal's structure and ground state.", "Another structure of this formula, one built by analogy in space group Pnma, lies 26 meV per atom below the crystal."]}, "run_times": {"this_property": ["r²SCAN+rVV10 single point with band energies, 5 runs (8 atoms, 676 k-points, spin-polarised): from 16 s (bands at 57 k-points) to 56 s (bands at 320 k-points) on 16 vCPUs (AMD EPYC), summing to 3.0 min.", "BoltzTraP2, band interpolation and Boltzmann transport, 3 runs (8 atoms, 14 bands): from 4 s (57 irreducible k-points) to 4 s (244 irreducible k-points) on 4 vCPUs (Intel Xeon), summing to 12 s.", "Together these used 49 vCPU-minutes."]}}